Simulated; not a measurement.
{"formula": "Co2IrPt3", "space_group": "Cmmm", "property": "plasma frequency and Fermi velocity", "method": {"name": "r²SCAN", "program": "The DFT code and BoltzTraP2 26.3.1", "known_error": "In our tests on 28 metals, its plasma frequencies missed the measured ones by 13% in the median and were mostly too high, most of all in the magnets Fe and FeSn, at 1.7 and 2.6 times the measured."}, "notes": ["BoltzTraP2 interpolated the bands from 10500 irreducible k-points. The sums over the Fermi surface are at 300 K, without spin–orbit coupling. The plasma frequency is Drude's, unscreened. All electrons are taken to have one mean free path λ, which isn't calculated. Correlations that make electrons heavier are left out.", "These are the figures of the magnetic order that is given, and can change much with that order.", "The remaining notes are on the crystal's structure and ground state.", "r²SCAN puts the magnetic metals Cr, Fe and Co too low in energy beside many of their compounds, so one that has been made can seem unstable, most of all where that element is among its competing phases.", "r²SCAN can give a metal moments that are too large, or that the real one lacks, and can choose the wrong order."], "values": {"plasma_frequency_eV": 4.6, "rms_fermi_velocity_1e5_m_per_s": 3.76, "resistivity_times_mean_free_path_1e-16_ohm_m2": 10.2, "lowest_plasma_frequency_eV": 4.12, "highest_plasma_frequency_eV": 5.13, "resistivity_times_mean_free_path_along_best_axis_1e-16_ohm_m2": 8.59, "resistivity_times_mean_free_path_along_worst_axis_1e-16_ohm_m2": 11.4, "spin_polarisation_of_current_percent": 16}, "structure": {"cell": {"a": 3.813, "b": 11.411, "c": 7.672}, "sites": [["Co", "2a", 0, 0, 0], ["Co", "2d", 0, 0, 0.5], ["Co", "4i", 0, 0.3333, 0], ["Ir", "4j", 0, 0.3329, 0.5], ["Pt", "4l", 0, 0.5, 0.2446], ["Pt", "8n", 0, 0.1654, 0.2409]], "relaxed_in": "r²SCAN", "starting_structure": "a calculated one from the Alexandria database"}, "ground_state": {"method": "r²SCAN", "program": "dft", "energy_above_hull_meV_per_atom": 79, "magnetic_order": "ferromagnetic"}, "notes_on_the_results": {"notes": ["The plasma frequency is 5.13 eV along a, 4.49 along b and 4.12 along c, with a root mean square of 4.60.", "The resistivity times λ is 8.59 × 10⁻¹⁶ Ω m² along a, 11.2 along c and 11.4 along b, with a harmonic mean of 10.2.", "The mean plasma frequency is 3.50 eV for the majority spin and 2.98 eV for the minority spin, which add in squares. In these sums the two spins have 0.37 and 0.42 states per eV and atom, with root-mean-square velocities of 4.19 and 3.34 × 10⁵ m/s. With one relaxation time, the current's spin polarisation is 16%, in favour of the majority spin."]}, "run_times": {"this_property": ["r²SCAN single point with band energies, 58 runs (12 atoms, 600 k-points, spin-polarised): from 34 s (bands at 324 k-points) to 2.2 min (bands at 320 k-points) on 16 vCPUs (Intel Xeon), summing to 57 min.", "BoltzTraP2, band interpolation and Boltzmann transport, 4 runs (12 atoms, 26 bands): from 8 s (88 irreducible k-points) to 17 s (1,367 irreducible k-points) on 4 vCPUs (AMD EPYC), summing to 46 s.", "BoltzTraP2, band interpolation and Boltzmann transport, 2 runs (12 atoms, 26 bands): 65 s (3,897 irreducible k-points) and 7.1 min (10,500 irreducible k-points) on 32 vCPUs (Intel Xeon).", "Together these used 20 vCPU-hours."]}}